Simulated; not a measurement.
{"formula": "Sr6Co(CN2)2N3", "space_group": "P2_12_12", "property": "Bader charges", "method": {"name": "r²SCAN, with Bader's analysis of the density", "program": "our DFT code", "known_error": "In our tests on over 100 crystals, our DFT code's and VASP's mean charges of an element differed by 0.01 e in the median, and by about 0.3 e at most, in perchlorates, where our DFT code's match a calculation with all the electrons."}, "notes": ["Sites are numbered by element in the order of the structure's list, and are given only where an element's atoms differ by 0.05 e or more.", "A Bader charge is not an oxidation state: in a salt it's usually smaller, and in an alloy it also counts how the atoms share the space.", "Our own script averages the atoms' charges, and gives any maximum of the density on a bond between two like atoms of a non-metal or metalloid to those atoms.", "The remaining notes are on the crystal's structure and ground state.", "r²SCAN can choose the wrong magnetic order, or give one to a crystal that really has none."], "caution": "The crystal's structure or ground state is in some doubt; see the notes after the results.", "values": {"mean_charges_e": {"Sr": 1.47, "Co": 0.07, "C": 1.57, "N": -1.72}, "charges_of_unlike_sites_e": {"N1": -1.99, "N2": -1.62, "N3": -1.77, "N4": -1.63}, "mean_basin_volumes_Å3": {"Sr": 18.5, "Co": 21.9, "C": 6.3, "N": 18.9}}, "structure": {"cell": {"a": 9.853, "b": 14.619, "c": 3.856}, "sites": [["Sr", "4c", 0.0723, 0.3897, 0.4384], ["Sr", "4c", 0.0936, 0.8377, 0.9936], ["Sr", "4c", 0.2453, 0.559, 0.9385], ["Co", "2a", 0, 0, 0.5223], ["C", "4c", 0.2294, 0.2213, 0.6864], ["N", "2b", 0, 0.5, 0.9333], ["N", "4c", 0.136, 0.2498, 0.8688], ["N", "4c", 0.1659, 0.947, 0.5259], ["N", "4c", 0.1687, 0.694, 0.4675]], "relaxed_in": "r²SCAN", "starting_structure": "a calculated one from the Materials Project"}, "ground_state": {"method": "r²SCAN", "program": "our DFT code", "energy_above_hull_meV_per_atom": 0, "magnetic_order": "antiferromagnetic"}, "notes_on_the_results": {"notes": ["The remaining notes are on the crystal's structure and ground state.", "Without a U, the gap in r²SCAN of a compound with moments on an open d shell can be several times too narrow."]}, "run_times": {"this_property": ["Our DFT code, r²SCAN single point with Bader charges (64 atoms, 36 k-points, spin-polarised): 2.5 min on 16 vCPUs (AMD EPYC)."]}}